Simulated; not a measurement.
{"material": "amorphous Co₆₅Nb₂₀Hf₁₀Si₅", "nominal_atomic_percent": {"Co": 65.0, "Hf": 10.0, "Nb": 20.0, "Si": 5.0}, "how_its_cells_were_made": "The learned potential PET-OMat-S 1.0 cooled 4 melts of about 100 atoms (starting temperature 2200 to 2500 K) at 25 to 28 K/ps, with its pressure corrected to DFT's, to 45% of their starting temperature, and then to 300 K in a few ps. VASP, in r²SCAN at one k-point, with collinear spin from a ferromagnetic start, then relaxed each glass's atoms and volume at 0 K. So fast a quench leaves more disorder than a real glass has, and the composition may really crystallise or unmix.", "cell": "Number 3 of 4. One cell's values scatter about the glass's.", "atoms_in_the_cell": {"Co": 64, "Hf": 10, "Nb": 20, "Si": 5}, "structure": {"method": "A learned potential's quench, relaxed in r²SCAN by VASP.", "cubic_cell_side_angstrom": 10.943, "positions_angstrom": {"Co": [[1.33, 7.62, 7.11], [6.47, 9.55, 9.86], [0.69, 6.85, 0.73], [2.38, 9.75, 6.57], [10.39, 6.89, 5.74], [7.56, 3.06, 5.85], [6.77, 6.62, 1.82], [1.6, 7.95, 4.69], [3.14, 3.57, 6.94], [6.59, 9.87, 5.32], [5.08, 2.86, 5.41], [0.39, 0.67, 10.72], [0.99, 3.03, 0.61], [7.11, 8.08, 8.15], [4.43, 2.01, 2.98], [10.46, 4.92, 1.08], [9.76, 9.84, 1.89], [5.1, 3.08, 0.95], [3.05, 3.62, 2.08], [1.07, 7.39, 9.46], [8.68, 2.42, 3.74], [4.34, 0.35, 5.15], [7.3, 9.1, 1.11], [3.03, 6.52, 10.92], [4.56, 5.42, 1.7], [3.9, 1.33, 7.26], [3.06, 8.65, 2.66], [10.12, 1.34, 8.82], [6.44, 5.14, 5.48], [4.3, 10.29, 9.87], [7.55, 8.68, 3.37], [10.0, 8.43, 3.94], [1.89, 1.59, 2.62], [7.88, 2.08, 8.38], [0.1, 1.72, 4.35], [6.2, 7.65, 6.0], [7.64, 2.4, 1.46], [3.07, 4.08, 10.8], [5.54, 9.82, 3.12], [10.79, 9.01, 10.89], [1.21, 10.46, 1.67], [1.05, 5.05, 10.22], [8.69, 8.81, 10.11], [10.84, 6.25, 3.36], [3.52, 10.89, 2.68], [9.65, 6.16, 10.08], [7.22, 6.98, 10.18], [7.66, 4.71, 0.65], [3.74, 7.57, 6.62], [1.35, 0.9, 6.66], [3.89, 9.1, 4.81], [9.5, 3.62, 7.76], [2.55, 0.24, 8.85], [4.24, 2.44, 9.5], [10.71, 9.37, 6.16], [3.81, 4.48, 4.11], [7.78, 0.14, 2.27], [7.72, 4.68, 9.2], [5.74, 6.08, 7.91], [8.9, 4.48, 2.62], [0.74, 3.4, 6.21], [4.82, 7.76, 9.32], [6.35, 1.07, 6.62], [6.71, 2.71, 10.27]], "Hf": [[5.62, 0.43, 0.89], [6.34, 4.09, 3.14], [1.25, 10.44, 4.22], [0.72, 3.85, 3.14], [3.05, 5.68, 8.47], [4.99, 6.94, 3.87], [9.71, 1.6, 6.36], [8.13, 10.37, 7.66], [1.41, 2.66, 8.77], [8.55, 0.36, 10.65]], "Nb": [[2.84, 1.35, 0.4], [9.75, 4.44, 5.17], [9.58, 3.28, 10.35], [0.1, 5.32, 7.9], [6.54, 1.22, 4.09], [5.4, 5.22, 10.34], [1.8, 5.6, 5.45], [8.15, 6.4, 4.09], [4.99, 9.77, 7.39], [2.6, 2.28, 4.85], [8.14, 5.82, 7.08], [2.42, 9.13, 0.14], [2.39, 6.23, 2.45], [9.81, 7.88, 8.13], [0.38, 10.1, 8.57], [9.17, 7.25, 1.44], [9.01, 10.6, 4.42], [5.01, 8.05, 0.89], [10.21, 1.48, 2.02], [5.79, 3.52, 7.77]], "Si": [[2.84, 8.64, 8.56], [8.47, 8.35, 5.83], [0.69, 8.37, 2.39], [5.98, 0.84, 8.97], [4.38, 5.37, 6.16]]}}, "density": {"method": "The volume that VASP's r²SCAN gave after the learned potential's quench.", "known_error": "Against 31 measured amorphous metals it was 3% high on average, and its root-mean-square error in a change was 9%.", "g_per_cm3": 9.57}}